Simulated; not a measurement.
{"formula": "Na3Sc2InO6", "space_group": "C2/m", "property": "orbital make-up of the electronic states", "method": {"name": "r²SCAN, with Löwdin's projections of the states", "program": "our DFT code", "known_error": "In our tests on 61 crystals, our DFT code and VASP agreed within 0.05 eV on a centre and 1 point on a share nine times in ten, but another choice of orbitals often changes a share by 10 to 60% of itself, and typically moves a centre by 0.1 eV, or by 0.3 for an early metal's d and 0.7 for a metal's p."}, "notes": ["Our DFT code projects the states on free atoms' orbitals, made orthogonal by Löwdin's method, and our own script averages over energy, so counts and shares are approximate.", "A shell's centre is the mean energy of the middle 80% of its filled states, over all its element's atoms, and its marks are the means around their 10% and 90% points. Its count includes its share of the bonds, so a formally empty shell has one too.", "What a shell has below the lowest energy that is counted, as in the 2s bands of N, O and F, is left out, so its count can be short.", "Energies are from the valence-band top, and states are counted down to −12 eV, or −17 for In 5s. A shell may have gaps between its marks, so its centre is a mean and needn't be a level. Weight in a distant band can pull a mark far out, and the centre too.", "The shares of the highest filled and the lowest empty state are means over any states that are degenerate with them. Those within 0.3 eV can differ, since a flatter band nearby can outweigh that state.", "The d shell of Sc is wide enough to take in part of the neighbours' states, so its weight in the filled states can be too high.", "These states are calculated without spin–orbit coupling, which would split In 5p.", "The remaining notes are on the crystal's structure and ground state.", "The gap in r²SCAN is typically 20 to 30% too narrow, by our tests."], "caution": "Some of these results are doubtful; see the notes after them.", "structure": {"cell": {"a": 5.511, "b": 9.544, "c": 5.73, "beta": 108.71}, "sites": [["Na", "2a", 0, 0, 0], ["Na", "4g", 0, 0.3337, 0], ["Sc", "4h", 0, 0.1667, 0.5], ["In", "2d", 0, 0.5, 0.5], ["O", "4i", 0.2276, 0, 0.7093], ["O", "8j", 0.2406, 0.329, 0.7084]], "relaxed_in": "r²SCAN", "starting_structure": "a calculated one from the Alexandria database"}, "values": {"filled_shells": {"Sc 3d": {"electrons_per_atom": 1.2, "centre_eV": -1.99, "lower_mark_eV": -3.5, "upper_mark_eV": -0.9}, "In 5s": {"electrons_per_atom": 0.6, "centre_eV": -5.02, "lower_mark_eV": -13.7, "upper_mark_eV": -3.7}, "In 5p": {"electrons_per_atom": 0.7, "centre_eV": -2.64, "lower_mark_eV": -3.1, "upper_mark_eV": -1.5}, "O 2p": {"electrons_per_atom": 5.1, "centre_eV": -1.4, "lower_mark_eV": -3.0, "upper_mark_eV": -0.2}}, "shares_within_0.3_eV_of_the_valence_band_top_percent": {"O 2p": 96, "Sc 3d": 1, "the rest": 3}, "shares_within_0.3_eV_of_the_conduction_band_bottom_percent": {"In 5s": 21, "O 2p": 13, "Sc 3d": 6, "the rest": 60}, "shares_of_the_highest_filled_state_percent": {"O 2p": 97, "the rest": 3}, "shares_of_the_lowest_empty_state_percent": {"In 5s": 19, "O 2p": 11, "Sc 3d": 4, "the rest": 66}}, "ground_state": {"method": "r²SCAN", "program": "our DFT code", "energy_above_hull_meV_per_atom": 20, "magnetic_order": "none"}, "notes_on_the_results": {"notes": ["The rest of the states lies in shells that aren't named, such as most elements' outer s, or in no orbital, as between the atoms. At the conduction-band bottom it is so large that the named shells are a poor description. Most metals' empty p shells aren't projected on, so their neighbours' counts and shares take in part of that weight."]}, "run_times": {"this_property": ["Our DFT code, r²SCAN single point with density of states (12 atoms, 180 k-points, 1,440-point k-mesh for the density of states): 25 s on 16 vCPUs (Intel Xeon)."]}}